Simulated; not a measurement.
{"formula": "MgSO4", "space_group": "Cmcm", "property": "point defect", "of": {"defect": "V on Mg's site"}, "method": {"name": "HSE06 supercell at one k-point, with the atoms held where r²SCAN left them after a search in PBEsol, and corrected for its size", "program": "VASP 6.6.1, with our DFT code for the band gap and the permittivities, and pydefect 0.10.1 for the correction", "known_error": "Twelve levels of V to Ni in five semiconductors, none an oxide or halide, lay 0.2 eV too near the valence band on average and up to 0.75."}, "notes": ["Charges from +3 to −1 were calculated, in a supercell of 96 atoms whose images lie 10.4 Å apart. There, at one mean-value k-point, away from Γ, VASP relaxed 25 defect structures with PBEsol, and then, with r²SCAN, the best at each charge that the defect held. A relaxation stops, often at its first step in the second functional, once it is predicted to gain under 4 meV more in the first or 8 meV in the second, and that gain is counted. One that runs out of steps may have up to 50 meV left. The size correction (after Kumagai and Oba) uses a static permittivity of 5.0 to 8.6 by axis.", "Only the nearest neighbours are listed, so longer bonds may be left out.", "The remaining notes are on the crystal's structure and ground state.", "The gap in r²SCAN is typically 20 to 30% too narrow, by our tests."], "caution": "Some of these results are doubtful; see the notes after them.", "structure": {"cell": {"a": 5.184, "b": 7.899, "c": 6.464}, "sites": [["Mg", "4a", 0, 0, 0], ["S", "4c", 0, 0.351, 0.25], ["O", "8f", 0, 0.2493, 0.0621], ["O", "8g", 0.2346, 0.4622, 0.25]], "relaxed_in": "r²SCAN", "starting_structure": "a measured one from the Crystallography Open Database"}, "values": {"host_band_gap_eV": 7.79, "stable_charges": [2, 1, 0], "transition_levels": [{"charges": "+2/+1", "above_valence_band_eV": 0.39, "below_conduction_band_eV": 7.4}, {"charges": "+1/0", "above_valence_band_eV": 3.03, "below_conduction_band_eV": 4.76}]}, "ground_state": {"method": "r²SCAN", "program": "our DFT code", "energy_above_hull_meV_per_atom": 0, "magnetic_order": "none"}, "notes_on_the_results": {"notes": ["VASP then ran HSE06 on four of the defect's structures and on the perfect cell, with the atoms held. Those are the states that were stable in r²SCAN or might become so, and the hybrid hasn't tested any other charge. The valence-band top is the perfect cell's highest level, moved by r²SCAN's step from its k-point to the true top, and the gap of 7.8 eV is HSE06's by our DFT code.", "As the Fermi level rises through the gap, the defect's charge goes from +2 to +1, then 0. (+2/+1) lies 0.39 eV above the valence-band top and 7.40 eV below the conduction-band bottom. (+1/0) lies 3.03 eV above the valence-band top and 4.76 eV below the conduction-band bottom. No negative state was found to be stable in the gap (though the crossing (0/−1) lies only 0.10 eV inside the conduction band).", "Counting from the valence-band top, the study from r²SCAN's energies, in the same gap, has (+2/+1) at 1.00 eV; (+1/0) at 3.21 eV; (0/−1) at 7.75 eV.", "At a charge of +2, with one unpaired electron and 89% of the atoms' spin on one V, it has 6 O at 1.89 to 2.01 Å, where Mg had 6 O at 2.01 to 2.14 Å. At a charge of +1, with two unpaired electrons and 97% of the atoms' spin on one V, it has 6 O at 1.96 to 2.09 Å, where Mg had 6 O at 2.01 to 2.14 Å. At a charge of 0, with three unpaired electrons and 99% of the atoms' spin on one V, it has 6 O at 2.09 to 2.18 Å, where Mg had 6 O at 2.01 to 2.14 Å.", "At a charge of −1 at least one starting structure didn't settle, or rearranged the whole cell, and is left out. Where V has a partly filled d or f shell, its levels are less sure, since its structures and spins are r²SCAN's, and a hybrid too can misplace such a shell.", "In the study in r²SCAN, the last hole at a charge of +2 is bound hardly more deeply, if at all, than one that traps itself in the perfect crystal, which gains 0.91 eV with its self-interaction avoided. So it may belong or pass to the host, and that charge may not be stable. HSE06 often makes so wide a gap too narrow, by a few tenths of an eV or, in the widest, by over 2 eV, so levels may lie further from one edge or both than is given, and one just inside the true gap may be missed."]}, "run_times": {"this_property": ["Our DFT code, r²SCAN single point (12 atoms, 72 k-points): 6 s on 4 vCPUs (AMD EPYC).", "Our DFT code, HSE06 single point with band energies (12 atoms, 48 k-points, bands at 1 k-point): 16 s on 16 vCPUs (AMD EPYC).", "Our DFT code, r²SCAN single point with band energies (12 atoms, 180 k-points, bands at 4 k-points): 10 s on 4 vCPUs (AMD EPYC).", "Our DFT code, r²SCAN DFPT Γ-point phonons, permittivity and Born charges with their ground state (12 atoms, 72 k-points, further k-points of its own for the field's response): 17 s on 16 vCPUs (AMD EPYC).", "pydefect, finite-size charge corrections, 27 runs: 2 to 3 s each on 4 vCPUs, summing to 66 s.", "Its runs, timed or not, include those on the perfect crystal, and the semilocal search for the defect's structures."]}}